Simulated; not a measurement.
{"series": "Guests making the same hops into vacancies of amorphous Zr₄₁Si₁₁N₄₈, in which only the guest changes", "guest": "Al", "host": "amorphous Zr₄₁Si₁₁N₄₈", "what": "One Al atom on a site of Zr, hopping into a vacancy of that site's element beside it. A real glass needn't diffuse by vacancies, which can close up, above all when it's warm.", "method": "Plane-wave PAW DFT in our DFT code, in neutral cells at the host's own lattice, with a Gaussian smearing of 0.1 eV and no vibrational terms. r²SCAN relaxed the atoms to about 0.025 eV/Å, and ran climbing-image elastic bands to 0.06, at the one k-point (¼, ¼, ¼) and without the program's default test that a top has only one unstable direction. Its energies are single points with a search for lower electronic states, on a shifted 2×2×2 mesh, with a smooth cutoff centred on 510 eV, and are extrapolated to no smearing. PBEsol and RPBE have the same structures, scaled to the host's volume in that functional, with no relaxation or search of their own, so a very low barrier can come out negative. They start from r²SCAN's state, or for a foreign guest from V to Ni afresh, with a moment on it.", "search": "The learned potential PET-MAD-S 1.6 tried 24 random vacancies, each with up to three of its nearest like atoms. 19 stayed open at both ends of a hop with a barrier, and each took its easiest such hop. r²SCAN ran 11 of them for the host's own atom, and these are among those that it confirmed. So they aren't a fair sample of all its sites, and probably favour that atom over a guest. A guest starts from that atom's band. The potential also relaxed three bowed paths for it, and r²SCAN ran the lowest that went another way, if that was about as low. Other neighbours' hops, and the vacancy's way back round the guest, weren't tried.", "definitions": "The substitution energy is that of exchanging a host atom for the guest, with both elements as reservoirs. It and the binding count from any lower state to which the host relaxed once its atom was put back (host_settled_by_eV). A vacancy's formation energy is against its own element too. The binding is positive where the guest makes the vacancy cheaper to form. The barrier is the path's top over its start. The activation over the host's own atom is the guest's barrier, less that atom's on the same hop and less the binding. An element's reference is its crystal, relaxed in each functional: face-centred cubic Al; hexagonal close-packed Zr. A rate is (kT/h) exp(−barrier/kT), with that prefactor assumed, for a guest that is already at the start. It ignores the hop back, and so is no rate of diffusion. Neighbours lie within 0.45 Å of the sum of the two covalent radii. Charges and volumes are Bader's, and are null where the program warned of unstable basins at or beside the guest, and for Be, whose charges proved erratic. Moments are Hirshfeld's, and in a host that is otherwise no magnet a small one on the cell alone may be an artefact. atoms_near lists those within 3.6 Å of the guest, by their x, y and z from it in Å. band is at the one k-point, and gives each image's distance of the guest from its start in Å, and its energy in eV. Of the other bands, an unfinished one was usually stopped as too high, so its top is no saddle, and one to no well ends under 0.05 eV below its top. band's_warnings are the program's own codes. estimated_change_at_a_relaxed_volume_eV comes from the pressures and the bulk modulus, and isn't included in any value.", "lab_check": "This sort of host hasn't been checked. In metallic glasses, changes between guests in the main method's mean activation over the host's own atom missed those in measured activation energies of diffusion by 105% of their size.", "known_errors": "Sites differ, and one guest's barriers in one host scatter by a median 60% of their mean. A missed path leaves a barrier too high. Twice as many bowed paths from another seed moved 48 barriers by a mean of 0.000 eV (0.0% of their mean size). Going from the one k-point to the mesh moved 1309 barriers of voids and vacancies by a mean of 0.05 eV (5% of their mean size), and a 3×3×3 mesh then moved 16 voids' barriers by a mean of 0.02 eV (1% of their mean size). VASP's r²SCAN, on the same structures, differed from 23 barriers by a mean of 0.005 eV (0.5% of their mean size). The test of a top's order left 13 voids' barriers unchanged, 12 of them in metallic glasses. Three more, in trial cells of nitrides, gave no comparison, as the repeat found a lower start. No larger cell was tried.", "the_host": {"cells": "3 periodic cells with no surface, chosen from four or five for a low energy and no strong Bragg peak, though so small a cell can be partly ordered or demixed. Learned potentials quenched them from the melt (NEP89, under 1 GPa, at about 100 and 500 K/ps; PET-MAD-S 1.6 at about 200 K/ps), with springs to keep hot anions from pairing. The learned PET-MAD-S 1.6 annealed each briefly and kept whichever of 430 or more local disturbances, swaps of unlike atoms among them, lowered it, and r²SCAN relaxed it to about zero stress. Such a glass can still settle further, and a deposited film can be more porous, less pure or crystalline.", "atoms_in_a_cell": {"N": 54, "Si": 12, "Zr": 46}, "in_r²SCAN_without_spin": {"density_g_cm3": 5.44, "one_cell's_rough_bulk_modulus_GPa": 140, "states_at_the_Fermi_level_per_eV_and_atom": 0.15}}, "over_the_hops": {"on_Zr_sites": {"substitution_energy_eV": {"count": 4, "mean": {"r²SCAN": 1.27, "PBEsol": 1.45, "RPBE": 1.28}, "r²SCAN's_range": [0.94, 1.7], "r²SCAN's_standard_error": 0.17, "methods'_agreement_beyond_0.05_eV": {"on_each_member's_sign": {"agree": 4, "disagree": 0}, "on_each_pair's_order": {"agree": 5, "disagree": 0, "too_close_to_tell": 1}}}, "binding_to_the_vacancy_eV": {"count": 4, "mean": {"r²SCAN": -0.33, "PBEsol": -0.34, "RPBE": -0.25}, "r²SCAN's_range": [-0.44, -0.15], "r²SCAN's_standard_error": 0.07, "methods'_agreement_beyond_0.05_eV": {"on_each_member's_sign": {"agree": 4, "disagree": 0}, "on_each_pair's_order": {"agree": 4, "disagree": 0, "too_close_to_tell": 2}}}, "barrier_eV": {"count": 4, "mean": {"r²SCAN": 1.19, "PBEsol": 1.18, "RPBE": 1.12}, "r²SCAN's_range": [0.3, 1.8], "r²SCAN's_standard_error": 0.32, "methods'_agreement_beyond_0.05_eV": {"on_each_member's_sign": {"agree": 4, "disagree": 0}, "on_each_pair's_order": {"agree": 5, "disagree": 1}}}, "activation_over_the_host's_own_atom_eV": {"count": 4, "mean": {"r²SCAN": -0.46, "PBEsol": -0.52, "RPBE": -0.45}, "r²SCAN's_range": [-1.25, 0.34], "r²SCAN's_standard_error": 0.33, "methods'_agreement_beyond_0.05_eV": {"on_each_member's_sign": {"agree": 4, "disagree": 0}, "on_each_pair's_order": {"agree": 6, "disagree": 0}}}}}, "hops": [{"hop": 1, "cell": 1, "between_sites_of": "Zr", "barrier_eV": {"r²SCAN": 1.8, "PBEsol": 1.7, "RPBE": 1.65}, "end_over_start_eV": {"r²SCAN": 1.7, "PBEsol": 1.66, "RPBE": 1.54}, "substitution_energy_eV": {"r²SCAN": 1.09, "PBEsol": 1.32, "RPBE": 1.13}, "binding_to_the_vacancy_eV": {"r²SCAN": -0.28, "PBEsol": -0.27, "RPBE": -0.2}, "activation_over_the_host's_own_atom_eV": {"r²SCAN": -0.53, "PBEsol": -0.81, "RPBE": -0.66}, "barrier_of_the_host's_own_atom_eV": {"r²SCAN": 2.61, "PBEsol": 2.78, "RPBE": 2.51}, "vacancy's_formation_energy_with_no_guest_eV": {"r²SCAN": 1.91, "PBEsol": 2.04, "RPBE": 1.53}, "log10_of_the_hop's_rate_per_s": {"100 °C": {"r²SCAN": -11.4, "PBEsol": -10.1, "RPBE": -9.4, "spread": 2.0}, "400 °C": {"r²SCAN": -0.3, "PBEsol": 0.4, "RPBE": 0.8, "spread": 1.1}}, "in_r²SCAN": {"with_no_vacancy": {"distance_from_the_site_Å": 0.5, "neighbours": {"N": {"count": 3, "shortest_Å": 1.87, "mean_Å": 1.89}, "Si": {"count": 1, "shortest_Å": 2.51, "mean_Å": 2.51}, "Zr": {"count": 4, "shortest_Å": 2.85, "mean_Å": 3.14}}, "charge_e": 2.4, "volume_Å³": 4.5, "moment_μB": 0.0}, "at_the_start": {"neighbours": {"N": {"count": 3, "shortest_Å": 1.85, "mean_Å": 1.9}, "Si": {"count": 1, "shortest_Å": 2.52, "mean_Å": 2.52}, "Zr": {"count": 4, "shortest_Å": 2.88, "mean_Å": 3.23}}, "charge_e": 2.39, "volume_Å³": 4.8, "moment_μB": 0.0, "atoms_near": "N 0.99 1.44 -0.60; N 0.98 -1.63 -0.21; N -0.61 -0.27 1.81; Si -2.07 -1.00 -1.04; Zr -0.13 -2.51 1.41; N -2.62 1.79 0.52; Zr -0.14 -2.77 -1.75; Zr -1.79 1.61 2.37; Zr 2.15 1.25 -2.32; Zr 2.10 2.72 0.57; Zr -1.23 0.29 -3.33"}, "at_the_top": {"neighbours": {"N": {"count": 3, "shortest_Å": 1.86, "mean_Å": 2.02}, "Si": {"count": 1, "shortest_Å": 2.55, "mean_Å": 2.55}, "Zr": {"count": 4, "shortest_Å": 3.07, "mean_Å": 3.22}}, "charge_e": 2.19, "volume_Å³": 6.6, "moment_μB": 0.0, "atoms_near": "N 1.59 -0.89 -0.33; N -1.43 -0.96 0.89; N 0.87 1.53 -1.44; Si -0.05 1.22 2.24; Si -0.55 1.60 -2.44; Zr 0.68 2.98 0.18; Zr 2.93 -0.45 1.23; Zr -2.78 0.77 1.43; Zr -2.87 -1.68 -0.56; Zr -1.05 -1.49 2.98; Zr 3.00 1.29 -1.47"}, "moving_most_across_the_top": "N, 2.3 Å from the guest", "at_the_end": {"neighbours": {"N": {"count": 3, "shortest_Å": 1.84, "mean_Å": 1.89}, "Si": {"count": 1, "shortest_Å": 2.57, "mean_Å": 2.57}, "Zr": {"count": 3, "shortest_Å": 3.1, "mean_Å": 3.19}}, "charge_e": 2.39, "volume_Å³": 4.9, "moment_μB": 0.0, "cell's_moment_μB": 0.4}, "jump_Å": 3.05, "neighbours_left_behind": 7, "other_atoms_that_moved_over_1_Å": [], "band": [[0.0, 0.0], [0.8, 0.39], [1.1, 0.49], [1.8, 1.47], [2.5, 1.67], [3.0, 1.47], [3.2, 1.79], [3.0, 1.66]], "moved_with_spin": false, "rise_in_the_cell's_pressure_from_start_to_top_GPa": -0.13, "estimated_change_at_a_relaxed_volume_eV": {"barrier": -0.01}}}, {"hop": 2, "cell": 2, "between_sites_of": "Zr", "barrier_eV": {"r²SCAN": 1.22, "PBEsol": 1.47, "RPBE": 1.02}, "end_over_start_eV": {"r²SCAN": 1.12, "PBEsol": 1.31, "RPBE": 1.04}, "substitution_energy_eV": {"r²SCAN": 1.33, "PBEsol": 1.46, "RPBE": 1.36}, "binding_to_the_vacancy_eV": {"r²SCAN": -0.44, "PBEsol": -0.4, "RPBE": -0.32}, "activation_over_the_host's_own_atom_eV": {"r²SCAN": -0.39, "PBEsol": -0.32, "RPBE": -0.43}, "barrier_of_the_host's_own_atom_eV": {"r²SCAN": 2.05, "PBEsol": 2.2, "RPBE": 1.78}, "vacancy's_formation_energy_with_no_guest_eV": {"r²SCAN": 2.21, "PBEsol": 2.77, "RPBE": 2.02}, "log10_of_the_hop's_rate_per_s": {"100 °C": {"r²SCAN": -3.6, "PBEsol": -6.9, "RPBE": -0.9, "spread": 6.0}, "400 °C": {"r²SCAN": 4.0, "PBEsol": 2.2, "RPBE": 5.5, "spread": 3.3}}, "in_r²SCAN": {"with_no_vacancy": {"distance_from_the_site_Å": 0.2, "neighbours": {"N": {"count": 5, "shortest_Å": 1.98, "mean_Å": 2.03}, "Zr": {"count": 6, "shortest_Å": 2.92, "mean_Å": 3.04}}, "charge_e": 2.49, "volume_Å³": 3.8, "moment_μB": 0.0, "cell's_moment_μB": 0.5}, "at_the_start": {"neighbours": {"N": {"count": 5, "shortest_Å": 1.91, "mean_Å": 2.04}, "Zr": {"count": 5, "shortest_Å": 2.93, "mean_Å": 3.07}}, "charge_e": 2.49, "volume_Å³": 3.9, "moment_μB": 0.0, "atoms_near": "N 0.60 -1.46 -1.07; N 1.66 0.55 0.89; N -1.46 1.35 0.08; N -0.45 -0.85 1.79; N 0.67 1.27 -1.83; Zr -1.29 1.02 2.42; Zr 1.56 -1.49 2.06; Zr 2.59 1.21 -0.88; Zr -1.48 1.73 -2.17; Si -2.53 -1.24 -1.55; Zr 0.93 -0.41 -3.14"}, "at_the_top": {"neighbours": {"N": {"count": 2, "shortest_Å": 1.81, "mean_Å": 1.81}, "Si": {"count": 1, "shortest_Å": 2.41, "mean_Å": 2.41}, "Zr": {"count": 3, "shortest_Å": 3.06, "mean_Å": 3.22}}, "charge_e": 2.32, "volume_Å³": 5.8, "moment_μB": 0.0, "atoms_near": "N 0.23 0.36 1.75; N 1.40 -0.32 -1.10; Si -1.78 0.24 -1.61; N -0.53 -2.80 -0.49; Zr 0.60 -2.10 -2.14; N -1.03 2.98 0.02; Zr 2.42 0.14 2.13; Zr -0.46 2.40 2.31; N 2.44 2.01 1.17; N 1.42 2.67 -1.87; Zr 1.67 0.88 -3.04"}, "moving_most_across_the_top": "N, 2.9 Å from the guest", "at_the_end": {"neighbours": {"N": {"count": 4, "shortest_Å": 1.87, "mean_Å": 1.94}, "Zr": {"count": 5, "shortest_Å": 2.85, "mean_Å": 3.08}}, "charge_e": 2.49, "volume_Å³": 4.0, "moment_μB": 0.0}, "jump_Å": 2.69, "neighbours_left_behind": 7, "other_atoms_that_moved_over_1_Å": ["N 1.1"], "band": [[0.0, 0.0], [0.4, 0.2], [0.9, 0.45], [1.3, 1.03], [1.6, 1.27], [1.9, 0.95], [2.1, 0.71], [2.2, 0.81], [2.5, 1.23], [2.7, 1.16]], "band's_warnings": ["neb_end_point"], "moved_with_spin": false, "rise_in_the_cell's_pressure_from_start_to_top_GPa": 1.1, "estimated_change_at_a_relaxed_volume_eV": {"barrier": 0.06}}}, {"hop": 3, "cell": 2, "between_sites_of": "Zr", "barrier_eV": {"r²SCAN": 0.3, "PBEsol": 0.17, "RPBE": 0.3}, "end_over_start_eV": {"r²SCAN": -1.08, "PBEsol": -1.37, "RPBE": -0.8}, "substitution_energy_eV": {"r²SCAN": 0.94, "PBEsol": 1.28, "RPBE": 1.0}, "binding_to_the_vacancy_eV": {"r²SCAN": -0.43, "PBEsol": -0.56, "RPBE": -0.33}, "activation_over_the_host's_own_atom_eV": {"r²SCAN": 0.34, "PBEsol": 0.41, "RPBE": 0.18}, "barrier_of_the_host's_own_atom_eV": {"r²SCAN": 0.39, "PBEsol": 0.32, "RPBE": 0.45}, "vacancy's_formation_energy_with_no_guest_eV": {"r²SCAN": 4.47, "PBEsol": 4.95, "RPBE": 3.87}, "log10_of_the_hop's_rate_per_s": {"100 °C": {"r²SCAN": 8.9, "PBEsol": 10.6, "RPBE": 8.8, "spread": 1.8}, "400 °C": {"r²SCAN": 10.9, "PBEsol": 11.9, "RPBE": 10.9, "spread": 1.0}}, "in_r²SCAN": {"with_no_vacancy": {"distance_from_the_site_Å": 0.4, "neighbours": {"N": {"count": 4, "shortest_Å": 1.84, "mean_Å": 1.91}, "Zr": {"count": 7, "shortest_Å": 2.88, "mean_Å": 3.1}}, "charge_e": 2.49, "volume_Å³": 3.8, "moment_μB": 0.0, "cell's_moment_μB": 0.4}, "at_the_start": {"neighbours": {"N": {"count": 4, "shortest_Å": 1.84, "mean_Å": 1.9}, "Zr": {"count": 6, "shortest_Å": 2.93, "mean_Å": 3.1}}, "charge_e": 2.49, "volume_Å³": 3.9, "moment_μB": 0.0, "cell's_moment_μB": 0.7, "atoms_near": "N -0.39 -0.83 -1.60; N -0.76 -0.63 1.56; N -0.06 1.88 0.46; N 1.91 -0.42 0.25; Zr -0.74 1.33 2.50; Zr 1.17 -2.02 1.78; Zr 2.04 1.95 1.07; Zr 1.82 -2.07 -1.35; N 0.59 -3.11 -0.07; Zr -2.39 -0.80 -2.07; N 1.15 1.75 -2.51; Zr 0.23 3.11 -1.25; Zr 0.36 0.02 -3.42"}, "at_the_top": {"neighbours": {"N": {"count": 3, "shortest_Å": 1.78, "mean_Å": 1.83}, "Zr": {"count": 6, "shortest_Å": 2.83, "mean_Å": 3.14}}, "charge_e": 2.45, "volume_Å³": 4.4, "moment_μB": 0.0, "atoms_near": "N -0.62 -0.48 -1.60; N -0.82 -0.27 1.59; N 1.87 -0.05 0.30; N -0.10 2.63 0.70; N 0.58 -2.69 -0.06; Zr 1.24 -1.76 1.84; Zr -0.74 1.62 2.54; Zr 2.02 -1.98 -1.33; Zr 1.99 2.20 1.07; Zr -2.55 -0.20 -2.06; Zr 0.29 0.25 -3.34; N 1.12 2.01 -2.47; N 2.15 -0.40 -2.69"}, "moving_most_across_the_top": "the guest", "at_the_end": {"neighbours": {"N": {"count": 4, "shortest_Å": 1.93, "mean_Å": 1.96}, "Zr": {"count": 5, "shortest_Å": 2.95, "mean_Å": 3.17}}, "charge_e": 2.49, "volume_Å³": 4.2, "moment_μB": 0.0}, "jump_Å": 2.38, "neighbours_left_behind": 5, "other_atoms_that_moved_over_1_Å": [], "band": [[0.0, 0.0], [0.0, 0.13], [0.0, 0.03], [0.3, 0.3], [0.8, -0.06], [1.2, -0.31], [1.9, -0.8], [2.2, -1.03], [2.4, -1.03], [2.3, -0.98], [2.4, -1.07]], "moved_with_spin": false, "rise_in_the_cell's_pressure_from_start_to_top_GPa": -0.73, "estimated_change_at_a_relaxed_volume_eV": {"barrier": 0.03}}}, {"hop": 4, "cell": 3, "between_sites_of": "Zr", "barrier_eV": {"r²SCAN": 1.43, "PBEsol": 1.36, "RPBE": 1.52}, "end_over_start_eV": {"r²SCAN": 0.7, "PBEsol": 0.79, "RPBE": 0.61}, "substitution_energy_eV": {"r²SCAN": 1.7, "PBEsol": 1.72, "RPBE": 1.62}, "binding_to_the_vacancy_eV": {"r²SCAN": -0.15, "PBEsol": -0.12, "RPBE": -0.16}, "activation_over_the_host's_own_atom_eV": {"r²SCAN": -1.25, "PBEsol": -1.34, "RPBE": -0.9}, "barrier_of_the_host's_own_atom_eV": {"r²SCAN": 2.83, "PBEsol": 2.83, "RPBE": 2.58}, "vacancy's_formation_energy_with_no_guest_eV": {"r²SCAN": 5.22, "PBEsol": 5.4, "RPBE": 4.23}, "log10_of_the_hop's_rate_per_s": {"100 °C": {"r²SCAN": -6.5, "PBEsol": -5.5, "RPBE": -7.6, "spread": 2.1}, "400 °C": {"r²SCAN": 2.4, "PBEsol": 2.9, "RPBE": 1.8, "spread": 1.1}}, "in_r²SCAN": {"with_no_vacancy": {"distance_from_the_site_Å": 0.3, "neighbours": {"N": {"count": 4, "shortest_Å": 1.88, "mean_Å": 1.95}, "Zr": {"count": 3, "shortest_Å": 2.99, "mean_Å": 3.23}}, "charge_e": 2.48, "volume_Å³": 4.5, "moment_μB": 0.0}, "at_the_start": {"neighbours": {"N": {"count": 4, "shortest_Å": 1.84, "mean_Å": 1.91}, "Zr": {"count": 2, "shortest_Å": 2.94, "mean_Å": 3.14}}, "charge_e": 2.5, "volume_Å³": 4.2, "moment_μB": 0.0, "atoms_near": "N 0.46 1.19 1.33; N 1.18 -1.41 0.56; N -1.71 -0.58 0.66; N 0.58 0.76 -1.72; Zr 1.24 -0.35 2.64; N -1.93 -0.92 -2.38; Zr -3.08 -1.09 -0.67; Zr 1.60 2.76 -1.53; Zr -1.23 1.02 -3.17; Zr 0.81 -3.44 0.38; Zr 3.23 -1.50 -0.10"}, "at_the_top": {"neighbours": {"N": {"count": 3, "shortest_Å": 1.8, "mean_Å": 1.89}, "Zr": {"count": 3, "shortest_Å": 3.24, "mean_Å": 3.29}}, "charge_e": 2.47, "volume_Å³": 4.7, "moment_μB": 0.0, "cell's_moment_μB": 0.8, "atoms_near": "N 0.90 0.68 1.41; N -1.27 -1.23 0.65; N 1.00 0.20 -1.70; N -1.70 1.94 -0.14; N 1.85 -1.93 0.76; N -1.45 -1.55 -2.42; Zr -2.59 -1.81 -0.72; Zr 1.76 -0.88 2.65; Zr -0.78 0.39 -3.21; Zr 2.21 1.99 1.85; Zr 2.32 2.02 -1.85"}, "moving_most_across_the_top": "the guest", "at_the_end": {"neighbours": {"N": {"count": 4, "shortest_Å": 1.85, "mean_Å": 1.93}, "Zr": {"count": 2, "shortest_Å": 3.02, "mean_Å": 3.19}}, "charge_e": 2.5, "volume_Å³": 4.3, "moment_μB": 0.0}, "jump_Å": 2.84, "neighbours_left_behind": 3, "other_atoms_that_moved_over_1_Å": ["Si 1.3", "Si 1.2", "N 1.2"], "band": [[0.0, 0.0], [0.0, 0.02], [0.1, -0.04], [0.2, 0.44], [0.8, 1.43], [1.6, 1.01], [2.1, 0.85], [2.2, 0.94], [2.2, 0.95], [2.3, 0.76], [2.8, 0.64]], "band's_warnings": ["neb_end_point"], "moved_with_spin": false, "rise_in_the_cell's_pressure_from_start_to_top_GPa": -0.9, "estimated_change_at_a_relaxed_volume_eV": {"barrier": 0.04}}}], "run_times": ["r²SCAN relaxations and elastic bands in our DFT code, for a hop into a vacancy, 4 runs (111 atoms): 23 to 46 s each on one H200.", "searches for lower electronic states, and single points in r²SCAN, PBEsol and RPBE, in our DFT code, 11 runs (111 to 112 atoms): 25 to 129 s each on one H200.", "a search for paths on the learned potential PET-MAD-S 1.6, 4 runs (111 atoms): 662 to 776 s each on 4 vCPUs (AMD EPYC).", "r²SCAN relaxations and elastic bands in our DFT code, for a hop into a vacancy, 4 runs (111 atoms): 376 to 632 s each on 16 vCPUs (AMD EPYC).", "r²SCAN relaxations in our DFT code, of a guest on the host's site, 4 runs (112 atoms): 129 to 148 s each on 8 vCPUs (AMD EPYC).", "searches for lower electronic states, and single points in r²SCAN, PBEsol and RPBE, in our DFT code, 4 runs (112 atoms): 722 to 1,117 s each on 16 vCPUs (AMD EPYC).", "r²SCAN relaxation of an element's crystal in our DFT code, 2 runs (1 to 2 atoms): 6 to 12 s each on 8 vCPUs (AMD EPYC).", "PBEsol relaxation of an element's crystal in our DFT code, 2 runs (1 to 2 atoms): 5 to 8 s each on 8 vCPUs (AMD EPYC).", "RPBE relaxation of an element's crystal in our DFT code, 2 runs (1 to 2 atoms): 6 to 9 s each on 8 vCPUs (AMD EPYC)."]}